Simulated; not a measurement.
{"formula": "CaPtF6", "space_group": "R-3", "property": "Bader charges", "method": {"name": "r²SCAN, with Bader's analysis of the density", "program": "our DFT code", "known_error": "In our tests on over 100 crystals, our DFT code's and VASP's mean charges of an element differed by 0.01 e in the median, and by about 0.3 e at most, in perchlorates, where our DFT code's match a calculation with all the electrons."}, "notes": ["A Bader charge is not an oxidation state: in a salt it's usually smaller, and in an alloy it also counts how the atoms share the space.", "Our own script averages the atoms' charges, and gives any maximum of the density on a bond between two like atoms of a non-metal or metalloid to those atoms.", "The values leave out spin–orbit coupling.", "The remaining notes are on the crystal's structure and ground state.", "In our tests on compounds of Rh, Ir, Pd, Pt or Au with oxygen or a halogen, the gap in r²SCAN was typically 30 to 50% narrower than HSE06's, which may itself be too wide.", "With spin–orbit coupling a gap in r²SCAN is usually too narrow, so it needn't be nearer the real one than the gap without."], "structure": {"cell": {"a": 5.227, "c": 14.859}, "sites": [["Ca", "3a", 0, 0, 0], ["Pt", "3b", 0, 0, 0.5], ["F", "18f", 0.0328, 0.3677, 0.2437]], "relaxed_in": "r²SCAN", "starting_structure": "a measured one from the Crystallography Open Database"}, "values": {"mean_charges_e": {"Ca": 1.72, "Pt": 2.07, "F": -0.63}, "mean_basin_volumes_Å3": {"Ca": 12.1, "Pt": 12.2, "F": 15.5}}, "ground_state": {"method": "r²SCAN", "program": "our DFT code", "energy_above_hull_meV_per_atom": 0, "magnetic_order": "none"}, "run_times": {"this_property": ["Our DFT code, r²SCAN single point with Bader charges (8 atoms, 7×7×7 k-mesh): 6 s on 4 vCPUs (AMD EPYC)."]}}